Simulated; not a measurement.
{"formula": "C4H4ClN3", "space_group": "Cmce", "property": "Bader charges", "method": {"name": "r²SCAN+rVV10, with Bader's analysis of the density", "program": "our DFT code", "known_error": "In our tests on over 100 crystals, our DFT code's and VASP's mean charges of an element differed by 0.01 e in the median, and by about 0.3 e at most, in perchlorates, where our DFT code's match a calculation with all the electrons."}, "notes": ["Sites are numbered by element in the order of the structure's list, and are given only where an element's atoms differ by 0.05 e or more.", "A Bader charge is not an oxidation state: in a salt it's usually smaller, and in an alloy it also counts how the atoms share the space.", "Our own script averages the atoms' charges, and gives any maximum of the density on a bond between two like atoms of a non-metal or metalloid to those atoms.", "The remaining notes are on the crystal's structure and ground state.", "In a crystal of molecules, the gap in r²SCAN+rVV10 was typically 35 to 45% narrower than by G₀W₀ in our tests."], "values": {"mean_charges_e": {"C": 0.74, "H": 0.29, "N": -1.3, "Cl": -0.25}, "charges_of_unlike_sites_e": {"C1": 0.06, "C2": 1.64, "C3": 0.64, "H1": 0.49, "H2": 0.1}, "mean_basin_volumes_Å3": {"C": 7.9, "H": 4.5, "N": 15.0, "Cl": 29.0}}, "structure": {"cell": {"a": 7.454, "b": 8.024, "c": 16.617}, "sites": [["C", "8f", 0, 0.0835, 0.1602], ["C", "8f", 0, 0.1737, 0.9421], ["C", "16g", 0.1593, 0.015, 0.1323], ["H", "16g", 0.1172, 0.1631, 0.5194], ["H", "16g", 0.2119, 0.0652, 0.3489], ["N", "8f", 0, 0.1938, 0.4911], ["N", "16g", 0.1607, 0.1125, 0.9184], ["Cl", "8f", 0, 0.252, 0.225]], "relaxed_in": "r²SCAN+rVV10", "starting_structure": "a measured one from the Crystallography Open Database"}, "ground_state": {"method": "r²SCAN+rVV10", "program": "our DFT code", "energy_above_hull_meV_per_atom": 263, "magnetic_order": "none"}, "notes_on_the_results": {"notes": ["The remaining notes are on the crystal's structure and ground state.", "Its volume ends 7% smaller than in the measured structure from which it began. The calculation leaves out thermal and zero-point expansion.", "Another structure of this formula, a measured one (COD 2233704) in space group P2_1/c, made of separate C₄H₄N₃Cl molecules whose atoms are bonded differently, lies 16 meV per atom below the crystal."]}, "run_times": {"this_property": ["Our DFT code, r²SCAN+rVV10 single point with Bader charges (48 atoms, 100 k-points): 32 s on 16 vCPUs (Intel Xeon)."]}}